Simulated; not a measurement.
{"formula": "Al2Mo3O12", "space_group": "Pbcn", "property": "point defect", "of": {"defect": "interstitial H"}, "method": {"name": "r²SCAN supercell at one k-point, searched from several starting structures in PBEsol, corrected for its size, and set against HSE06's band edges", "program": "VASP 6.6.1, with our DFT code for the band edges and the permittivity, and pydefect 0.10.1 for the correction", "known_error": "This sort of defect wasn't checked systematically, but donors' levels deeper than 0.1 eV were 0.4 eV from measured ones on average, and anion vacancies' 0.6 eV; formation energies were 0.5 eV off for Schottky and Frenkel pairs, nearly all in halides, and a like calculation of neutral oxygen vacancies was 0.8 eV off."}, "notes": ["Charges from +1 to −1 were calculated, in a supercell of 68 atoms whose images lie 9.0 Å apart. There, at one mean-value k-point, away from Γ, VASP relaxed eleven defect structures with PBEsol, and then, with r²SCAN, the best at each charge that the defect held. A relaxation stops, often at its first step in the second functional, once it is predicted to gain under 4 meV more in the first or 8 meV in the second, and that gain is counted. One that runs out of steps may have up to 50 meV left. The size correction (after Kumagai and Oba) uses a static permittivity of 6.3 to 6.7 by axis.", "The remaining notes are on the crystal's structure and ground state.", "In a wide-gap oxide of Ti, V, Nb, Ta, Mo or W, the gap in r²SCAN is typically 0 to 15% below the measured edge of absorption, by our tests."], "caution": "Some of these results are doubtful; see the notes after them.", "values": {"host_band_gap_eV": 5.28, "stable_charges": [1, 0, -1], "transition_levels": [{"charges": "+1/0", "above_valence_band_eV": 3.85, "below_conduction_band_eV": 1.44}, {"charges": "0/-1", "above_valence_band_eV": 4.78, "below_conduction_band_eV": 0.5}], "formation_energy_with_fermi_level_at_valence_band_top_eV": {"+1": -2.22, "0": 1.63, "-1": 6.41}, "formation_energy_with_fermi_level_in_mid_gap_eV": 0.42, "growth_for_these_energies": {"favours_the_defect": "most", "chemical_potentials_from_elements_at_0_K_eV": {"H": -0.71}, "in_equilibrium_with": ["H₂ gas at 1000 K and 1 bar"]}, "unpaired_electrons": {"+1": 0, "0": 1, "-1": 0}, "capture_of_a_carrier": {"charge_before": 0, "captures": "hole", "zero_phonon_line_eV": 3.85, "relaxation_energy_eV": 1.19, "mean_phonon_energy_meV": 81, "huang_rhys_factor": 14.8, "classical_barrier_to_nonradiative_capture_eV": 1.48, "emission_peak_if_radiative_eV": 2.66, "emission_width_at_300_K_eV": 0.76}}, "structure": {"cell": {"a": 12.541, "b": 9.048, "c": 9.13}, "sites": [["Al", "8d", 0.1195, 0.2502, 0.0356], ["Mo", "4c", 0, 0.5242, 0.25], ["Mo", "8d", 0.1452, 0.1019, 0.3799], ["O", "8d", 0.0208, 0.1796, 0.4239], ["O", "8d", 0.0628, 0.3652, 0.8825], ["O", "8d", 0.0965, 0.4102, 0.1667], ["O", "8d", 0.1401, 0.0906, 0.9069], ["O", "8d", 0.1722, 0.1365, 0.1935], ["O", "8d", 0.2439, 0.1802, 0.4929]], "relaxed_in": "r²SCAN", "starting_structure": "a calculated one from the Materials Project"}, "ground_state": {"method": "r²SCAN", "program": "our DFT code", "energy_above_hull_meV_per_atom": 0, "magnetic_order": "none"}, "notes_on_the_results": {"notes": ["Aligned by the mean electrostatic potential, HSE06's valence-band top lies 0.72 eV below r²SCAN's, and its conduction-band bottom 0.35 eV above r²SCAN's, whose gap is 4.21 eV with the supercell's settings. Unless it is said below, a deep level stays put while those edges move, so its depth changes by that edge's shift.", "At a charge of +1, it has 1 O at 1.00 Å. At a charge of 0, with one unpaired electron and 83% of the atoms' spin on one Mo, it has 1 O at 0.99 Å. At a charge of −1, it has 2 Mo at 2.04 Å and 4 O at 2.37 to 2.40 Å.", "At a charge of 0 the defect can capture a hole from the valence-band top, which frees 3.85 eV. The atoms then move, by 2.8 amu^½ Å in mass-weighted distance, and give 1.19 eV to phonons, so the emission peaks at 2.66 eV. Of that relaxation, 0.30 eV is the correction for the cell's size, mostly for the ions' polarisation beyond it. The motion and its forces are only those within the cell. By the forces that set off that motion, the phonons' mean energy is 81 meV, and so the Huang–Rhys factor is 15. That makes the band 0.73 eV wide at half its height in the cold, and 0.76 eV at 300 K. The two states' parabolas cross 1.5 eV up, which is the classical barrier to capture without light. Any error in HSE06's gap passes into these energies. Stiff modes rule the phonons' mean energy, so the Huang–Rhys factor is a lower bound. The hole is taken from its band's edge, though by this method it first traps itself in this crystal, by 0.45 eV, which would lower the zero-phonon line by as much. In our tests in GaN, this method's emission peaks were 0.15 to 0.9 eV too low.", "H₂ is taken as no richer than at 1000 K and 1 bar, and all else is at 0 K. Steam and hydrogen's other gaseous compounds are counted only as solids at 0 K, so in a crystal that hydrogen reduces easily the true formation energy is higher. With the Fermi level less than 2.22 eV above the valence-band top its energy is below zero, so it would form until it had pushed the Fermi level back.", "By this method, the last electron at a charge of −1 is bound hardly more deeply, if at all, than one that traps itself in the perfect crystal, which gains 0.88 eV with its self-interaction avoided. So it may belong or pass to the host, and that charge may not be stable. Only its likeliest places were calculated, so a lower one may have been missed. Only the nearest neighbours are listed, so longer bonds may be left out. In such a compound of Mo, HSE06's gap may be too wide as well as too narrow, and the levels' depths err with it. The edges' error also passes into the formation energies of charged states, and of those with a shallow or localised carrier."]}, "run_times": {"this_property": ["Our DFT code, r²SCAN single point (68 atoms, 8 k-points): 30 s on 4 vCPUs (Intel Xeon).", "Our DFT code, HSE06 single point with band energies (68 atoms, 4 k-points, bands at 2 k-points): 4.0 min on 32 vCPUs (AMD EPYC).", "Our DFT code, r²SCAN single point with band energies (68 atoms, 24 k-points, bands at 4 k-points): 24 s on 16 vCPUs (AMD EPYC).", "Our DFT code, r²SCAN DFPT Γ-point phonons, permittivity and Born charges with their ground state (68 atoms, 8 k-points, further k-points of its own for the field's response): 5.5 min on 16 vCPUs (AMD EPYC).", "pydefect, finite-size charge corrections, 13 runs: 2 to 3 s each on 4 vCPUs, summing to 37 s.", "Its runs, timed or not, include those on the perfect crystal, and any on an element, but not those behind its hull of competing phases."]}}